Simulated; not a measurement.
{"formula": "C10H12N2O4Zn", "space_group": "P2/c", "property": "Seebeck coefficient against doping and temperature", "of": {"carriers": "electrons"}, "method": {"name": "Boltzmann equation at a constant relaxation time, on HSE06's bands with spin–orbit coupling, as our own script fitted them to its levels and r²SCAN's", "program": "The DFT code and BoltzTraP2 26.3.1", "known_error": "In our only tests with gaps over 1 eV in r²SCAN, on three oxides and TiCoSb, whose gaps reach 2.2 eV, it fell short of all 14 measured coefficients, typically by a third."}, "notes": ["BoltzTraP2 interpolated the bands from 106 k-points that symmetry leaves distinct, and misses further points near the edges by about 2 meV.", "Each mass is that of one parabolic band with as many electrons and the same conductivity or Seebeck coefficient.", "The values without an axis are for grains of all orientations side by side. In so low a symmetry the axes are the conductivity's principal ones, which are found anew at each doping and temperature.", "While one sign of carrier conducts, the coefficient depends on how the relaxation time changes with energy, and not on its length. The second set of values has scattering in proportion to the density of states, which in doped crystals missed measurements by more, nearly always falling short, and sometimes had the wrong sign.", "The highest power factor is sought among the dopings of 10¹⁷ to 10²¹ per cm³ that give the coefficient the carriers' own sign, and leave the Fermi level within 0.5 eV of the gap.", "Doping only moves the Fermi level in the static crystal's bands, which is crude at 10²¹ per cm³. Phonon drag and polarons are left out, and whether the crystal can be so doped or so heated isn't calculated.", "The remaining notes are on the crystal's structure and ground state.", "The gap in r²SCAN+rVV10 is typically 20 to 30% too narrow, by our tests."], "caution": "Some of these results are doubtful; see the notes after them.", "structure": {"cell": {"a": 5.545, "b": 7.085, "c": 13.309, "beta": 105.16}, "sites": [["N", "4g", 0.1934, 0.0754, 0.3421], ["H", "4g", 0.1329, 0.0832, 0.408], ["H", "4g", 0.1735, 0.3777, 0.3307], ["H", "4g", 0.1654, 0.394, 0.0783], ["H", "4g", 0.2583, 0.2571, 0.2291], ["H", "4g", 0.3818, 0.0514, 0.3649], ["H", "4g", 0.3541, 0.1696, 0.9788], ["Zn", "2e", 0, 0.8673, 0.25], ["C", "4g", 0.1359, 0.2522, 0.2813], ["C", "4g", 0.2804, 0.239, 0.6182], ["C", "4g", 0.313, 0.4391, 0.0443], ["C", "4g", 0.3958, 0.3744, 0.5581], ["C", "4g", 0.4164, 0.3147, 0.9868], ["O", "4g", 0.1692, 0.3128, 0.6815], ["O", "4g", 0.2932, 0.0654, 0.6034]], "relaxed_in": "r²SCAN+rVV10", "starting_structure": "a measured one from the Crystallography Open Database"}, "values": {"seebeck_coefficient_microvolt_per_K": null}, "ground_state": {"method": "r²SCAN+rVV10", "program": "dft", "energy_above_hull_meV_per_atom": 122, "magnetic_order": "none"}, "notes_on_the_results": {"notes": ["The fit to HSE06's levels misses by more than our check allows. So the figures are only a guide, and aren't counted as this crystal's values.", "The bands are r²SCAN's, corrected by a fit to HSE06's own levels at 60 k-points. Near the edges the fit misses a point that is left out of it by about 30 meV, on average.", "The bands have a gap of 4.66 eV, against a gap of 3.70 eV in r²SCAN with spin–orbit coupling.", "Within 0.3 eV of their bottom, the conduction bands have minima at Γ (one valley) and at the zone-boundary point k = (0.5, 0, −0.5) (one valley, 0.07 eV higher). Here k is in the reciprocal axes of the conventional cell. Near the valence band's top the fit misses one of HSE06's own levels by 207 meV. Valleys with a barrier of under 15 meV between them count as one."]}, "run_times": {"this_property": ["r²SCAN single point, 2 runs (58 atoms): 7 s (24 k-points) and 16 s (84 k-points) on 16 vCPUs (AMD EPYC).", "r²SCAN single point with band energies, 2 runs (58 atoms, 24 k-points): 13 s (bands at 36 k-points) and 16 s (bands at 61 k-points) on 16 vCPUs (AMD EPYC).", "r²SCAN+SOC single point with band energies, 5 runs (58 atoms, 24 k-points): from 16 s (bands at 6 k-points) to 80 s (bands at 65 k-points) on 16 vCPUs, summing to 4.2 min.", "Gaussian-process model of a hybrid's correction to the bands, 5 runs: 1 to 2 s each on 4 vCPUs (Intel Xeon), summing to 8 s.", "HSE06+SOC single point with band energies, 9 runs (58 atoms, 12 k-points, bands at 6 k-points, light settings): 1.8 to 5.9 min each on 32 vCPUs (Intel Xeon), summing to 25 min.", "BoltzTraP2, band interpolation and Boltzmann transport (58 atoms, 20 bands, 106 irreducible k-points): 4 s on 4 vCPUs (Intel Xeon).", "BoltzTraP2, band interpolation and search for valleys (58 atoms, 20 bands, 106 irreducible k-points): 2 s on 4 vCPUs (Intel Xeon).", "Together these used 14 vCPU-hours."]}}